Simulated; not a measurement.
{"formula": "Sr2AgCuF8", "space_group": "P-1", "property": "magnetic ground state among collinear orders", "method": {"name": "r²SCAN", "program": "dft", "known_error": "On insulators without a U in our tests, it told rightly whether a magnet has a net moment or is an antiferromagnet in 124 of 135, missed measured ordered moments by 0.4 μB on average, and gave an order to 9 of 22 that really have none. Its competing phases and elements may have used one too. Put on one zero, their energies agreed within 0.13 meV per atom in nine of ten, but about one magnetic run in fifty ended in another state."}, "notes": ["The moments are spins alone, and a site's is that within a sphere whose radius is about 0.4 of its atom's shortest bond.", "A label such as F1 counts that element's sites, in the structure's order."], "caution": "Some of these results are doubtful; see the notes after them.", "values": {"magnetic_order": "ferrimagnetic", "kind_of_order_is_decided_in_this_method": false, "net_moment_μB_per_formula_unit": 0.0, "site_moments_μB": {"Ag": 0.58, "Cu": -0.76, "F1": 0.1, "F2": -0.06, "F3": -0.06, "F4": 0.1}, "list_of_orders": [{"order": "the ground state's order (spins opposed in all of the Ag–Cu pairs at 4.12 Å, none of the Ag–Ag pairs at 4.13 Å and none at 5.45 Å)", "energy_meV_per_magnetic_atom": -0.5}, {"order": "spins opposed in none of the Ag–Cu pairs at 4.12 Å, all of the Ag–Ag pairs at 4.13 Å and none at 5.45 Å", "energy_meV_per_magnetic_atom": -0.4}, {"order": "spins opposed in none of the Ag–Cu pairs at 4.12 Å, all of the Ag–Ag pairs at 4.13 Å and all at 5.45 Å", "energy_meV_per_magnetic_atom": -0.4}, {"order": "parallel spins", "energy_meV_per_magnetic_atom": 0}]}, "structure": {"cell": {"a": 4.128, "b": 5.453, "c": 8.238, "alpha": 81.37, "beta": 88.15, "gamma": 81.19}, "sites": [["Ag", "1a", 0, 0, 0], ["Sr", "2i", 0.4961, 0.489, 0.2549], ["Cu", "1b", 0, 0, 0.5], ["F", "2i", 0.058, 0.2584, 0.7889], ["F", "2i", 0.0587, 0.2165, 0.3031], ["F", "2i", 0.3839, 0.7694, 0.469], ["F", "2i", 0.4347, 0.7571, 0.9736]], "relaxed_in": "r²SCAN", "starting_structure": "a calculated one from the Alexandria database"}, "ground_state": {"method": "r²SCAN", "program": "dft", "energy_above_hull_meV_per_atom": 32}, "notes_on_the_results": {"notes": ["By their coarse meshes of k-points, the list's energies can be several meV off.", "The lowest orders that were compared lie within 1 meV per magnetic atom of each other, so in this method the crystal would order only below about 10 K, if at all, unless other pairs of spins couple more strongly.", "The magnetic order is undecided, since the lowest states are too close to rank with confidence. One of them has a net moment of 2.0 μB per formula unit, and the values are for another. Spins are opposed in all of the Ag–Cu pairs at 4.12 Å and in none of the Ag–Ag pairs at 4.13 Å.", "This is the lowest state found from 13 collinear starts. The list's distances and energies, per Ag or Cu atom, are from rougher runs with fewer k-points, on the structure relaxed from parallel spins. With the full k-points, and relaxed only where that promised a gain, this state lies 0.5 meV per Ag or Cu atom below parallel spins. Relaxing this order promised next to no gain, so its structure is the one to which the parallel start relaxed. In the rougher runs, an opposed order at −0.4 meV per Ag or Cu atom has a gap in r²SCAN that is 0.10 eV wider than parallel spins'. The list leaves out further states, from −0.4 up.", "Without a U, the gap in r²SCAN of a compound with moments on an open d shell can be several times too narrow."]}}